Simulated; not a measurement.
{"formula": "C16H16CdO10S", "space_group": "C2", "property": "band gap under pressure", "method": {"name": "r²SCAN+rVV10, from cells of slightly less and more volume with the shape and atoms relaxed, at 0 K", "program": "dft", "known_error": "In our tests of r²SCAN on nine mostly stiff crystals without moments, the gap's dE/d ln V was on average 1.0 eV from the measured one and its dE/dP 7 meV per GPa, though a soft crystal's error per GPa can be many times that."}, "notes": ["Its molecules, chains or layers are only weakly bound to one another, so the modulus, and any slope per GPa, is rough.", "The remaining notes are on the crystal's structure and ground state.", "The gap in r²SCAN+rVV10 is typically 20 to 30% too narrow, by our tests."], "caution": "Some of these results are doubtful; see the notes after them.", "values": {"gap_slope_with_pressure_meV_per_GPa": -54.9, "gap_slope_with_log_volume_eV": 0.99, "least_direct_gap_slope_with_log_volume_eV": 1.02, "hydrostatic_bulk_modulus_GPa": 18.1}, "structure": {"cell": {"a": 11.916, "b": 5.271, "c": 14.355, "beta": 111.28}, "sites": [["Cd", "2a", 0, -0.0322, 0], ["H", "4c", 0.0182, 0.5575, 0.8891], ["H", "4c", 0.0594, 0.593, 0.3642], ["H", "4c", 0.0604, 0.2828, 0.7586], ["H", "4c", 0.1528, 0.6731, 0.9273], ["H", "4c", 0.1275, 0.9809, 0.3099], ["H", "4c", 0.1662, 0.922, 0.7832], ["H", "4c", 0.2121, 0.106, 0.8942], ["H", "4c", 0.25, 0.791, 0.5644], ["C", "4c", 0.0355, 0.5706, 0.6484], ["C", "4c", 0.0887, 0.7137, 0.5942], ["C", "4c", 0.1034, 0.3941, 0.7177], ["C", "4c", 0.1676, 0.3091, 0.1079], ["C", "4c", 0.2101, 0.6825, 0.6085], ["C", "4c", 0.2248, 0.3619, 0.7315], ["C", "4c", 0.2218, 1.0086, 0.322], ["C", "4c", 0.2437, 0.0139, 0.8398], ["O", "4c", 0.0655, 0.2975, 0.1151], ["O", "4c", 0.0666, 0.7128, 0.9105], ["O", "4c", 0.0809, 0.0595, 0.4639], ["O", "4c", 0.2003, 0.1497, 0.057], ["O", "4c", 0.2013, 0.6906, 0.2043], ["S", "2b", 0, 0.922, 0.5]], "relaxed_in": "r²SCAN+rVV10", "starting_structure": "a measured one from the Crystallography Open Database"}, "ground_state": {"method": "r²SCAN+rVV10", "program": "dft", "energy_above_hull_meV_per_atom": 216, "band_gap_eV": 3.82, "magnetic_order": "none"}, "notes_on_the_results": {"notes": ["With 2% less and more volume (steps of 0.02 in ln V), and the shape and atoms relaxed, the pressure changes by +0.39 and −0.33 GPa, which is a bulk modulus of 18.1 GPa. Each 1% of volume changes a by 0.16%, b by 0.44% and c by 0.45%, and the angles too.", "The r²SCAN+rVV10 gap changes by −20 meV when squeezed and by +20 meV when stretched, so dE/d ln V is 0.99 eV and dE/dP is −54.9 meV per GPa.", "The least direct gap changes by −21 meV when squeezed and by +20 meV when stretched, so its dE/d ln V is 1.02 eV and its dE/dP is −56.5 meV per GPa.", "A slope of under 1 eV in the volume is within the method's error, so even its sign is unsure.", "The remaining notes are on the crystal's structure and ground state.", "Its volume ends 5% smaller than in the measured structure from which it began. The calculation leaves out thermal and zero-point expansion."]}, "run_times": {"this_property": ["r²SCAN+rVV10 relaxation in a fixed cell, 9 runs (44 atoms, 120 k-points): from 26 s (1 step) to 1.9 min (9 steps) on 16 vCPUs (AMD EPYC), summing to 10 min.", "r²SCAN+rVV10 single point with band energies, 3 runs (44 atoms, 30 k-points, bands at 31 k-points): 17 to 21 s each on 16 vCPUs (AMD EPYC), summing to 56 s.", "Together these used 3.0 vCPU-hours."]}}